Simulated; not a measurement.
{"formula": "Na3Ca2TaS6", "space_group": "C2/m", "property": "band gap", "method": {"name": "HSE06, without phonons or spin–orbit coupling, but for the values that name the coupling", "program": "dft", "known_error": "In our tests on 150 semiconductors to which it gave 1 to 4 eV, HSE06 missed the measured gap by 0.3 eV on average, and was up to about 1 eV too narrow in ionic ones."}, "notes": ["The change that spin–orbit coupling makes to the gap is from HSE06 made self-consistent with it.", "In our tests on 16 gaps under 4 eV, HSE06 with the coupling was 0.2 eV narrower than measured on average, and it can be 1 eV narrower in an ionic crystal.", "Coordinates of k are in the reciprocal axes of the conventional cell."], "values": {"band_gap_eV": 2.4, "gap_type": "indirect", "valence_top_at": "Γ", "conduction_bottom_at": "zone-boundary point k = (0.5, 0.5, −0.5)", "least_direct_gap_eV": 2.63, "least_direct_gap_at": "Γ", "band_gap_with_spin_orbit_eV": 2.32, "least_direct_gap_with_spin_orbit_eV": 2.52}, "structure": {"cell": {"a": 6.781, "b": 11.745, "c": 6.913, "beta": 109.35}, "sites": [["Na", "2a", 0, 0, 0], ["Na", "4g", 0, 0.3312, 0], ["Ca", "4h", 0, 0.1667, 0.5], ["Ta", "2d", 0, 0.5, 0.5], ["S", "4i", 0.2764, 0, 0.7192], ["S", "8j", 0.2241, 0.3504, 0.7232]], "relaxed_in": "r²SCAN", "starting_structure": "a calculated one from the Alexandria database"}, "ground_state": {"method": "r²SCAN", "program": "dft", "energy_above_hull_meV_per_atom": 17, "band_gap_eV": 1.84, "band_gap_with_spin_orbit_eV": 1.76, "magnetic_order": "none"}, "run_times": {"this_property": ["HSE06 single point with band energies, 2 runs (12 atoms): 13 s (20 k-points, bands at 1 k-point) and 23 s (36 k-points, bands at 4 k-points) on 16 vCPUs (Intel Xeon).", "HSE06+SOC single point with band energies (12 atoms, 20 k-points, bands at 1 k-point): 66 s on 16 vCPUs (Intel Xeon).", "Together these used 27 vCPU-minutes."]}}